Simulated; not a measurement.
{"subject": "Diffusion of one Mo adatom on Ru(0001) with a quarter monolayer of I", "series": ["Adatoms on Ru(0001) with a quarter monolayer of I, in which the adatom changes", "Mo adatoms on Ru(0001), with a quarter monolayer of an adsorbate, in which the adsorbate changes"], "substrate": "The cell has Ru₆₄I₄ and one adatom, in 10.79 × 10.79 Å at 60°, and is 23.8 Å high. It was cut from the hcp crystal (a = 2.697 Å in r²SCAN+rVV10, and r²SCAN+rVV10's c/a of 1.577), with close-packed rows along x, and its lowest 32 atoms are held. The added element's arrangement is a chosen model, p(2×2) and begun in the hcp hollows, and wasn't compared with others, such as mixed, clustered or misfitted ones. The clean slab was relaxed in each semilocal method, also from one random shake, which found nothing lower by over 0.02 eV. The lowest site's slab was also relaxed without its adatom. It ended under that clean slab, by 0.15 eV in r²SCAN+rVV10 (with atoms moved by up to 1.5 Å), 0.25 eV in PBEsol (with atoms moved by up to 1.5 Å) and 0.10 eV in RPBE (with atoms moved by up to 1.5 Å). So there adsorption energies count from that reconstructed layer, which this cell's size may select, and whose arrangement the site may or may not share. The clean surface's other values, the changes from it and the names of places are of the first structure. No other reconstruction was tried, whatever the real face does.", "method": {"r²SCAN+rVV10": "Plane-wave PAW in the DFT code, with a cutoff of 450 eV (the middle of a smooth one), 3 × 3 k-points centred on Γ, Gaussian smearing of 0.15 eV extrapolated to zero, and a dipole correction. Sites and saddles were run without spin, unless a test of each found a lower magnetic state. Each site and saddle is converged to 0.03 eV/Å on DFT's own forces, and each saddle's DFT curvature along its path is negative or nearly zero, unless a doubt says otherwise. Forces had an SCF tolerance of 1e-6 eV an atom, which is looser than the default. Each energy had the default, and the program's search for lower electronic states. In a magnetic slab that search keeps the order of the slab's moments.", "PBEsol": "Converged in the same way at its own lattice constant (-0.2%), with a cutoff of 420 eV. Its points began at r²SCAN+rVV10's, and it had no search of its own for other sites or paths.", "RPBE": "Converged in the same way at its own lattice constant (+1.4%), with a cutoff of 420 eV. Its points began at r²SCAN+rVV10's, and it had no search of its own for other sites or paths.", "search": "The learned potential PET-MAD-S v1.6.0, corrected to this case's 248 r²SCAN+rVV10 points, proposed the structures. From 10 unlike places it found 36 sites and traced 204 paths between sites. Exchange with the surface's atoms isn't covered. Every energy here is DFT's, but which sites a saddle joins, and the stability of each point in other directions, rest on that corrected potential.", "left_out": "The energies have no zero-point or thermal part, and no spin–orbit coupling. The cell is neutral, and the surface has no defects but those named."}, "known_errors": ["No measurement on a strained, capped, alloyed or partly covered metal was compared. Against 87 measured barriers on flat faces, mostly of metals, r²SCAN+rVV10's median error is 26% (0.08 eV), more often too high than too low, which misses our mark of 20%. Between cases that share an adatom or a substrate and differ by over 0.1 eV, it has the right order in 169 of 186 pairs, with a mean error of 47% of the mean difference. The measurements have errors too, and those of different laboratories sometimes differ severalfold. On the 67 that all three have, the median errors are 25% in r²SCAN+rVV10, 26% in PBEsol and 19% in RPBE.", "Against 26 measured adsorption energies of metal atoms, nearly all on metals, r²SCAN+rVV10's median error is 26% (0.53 eV; always guessing the measured median gives 15%), and it binds too strongly in 21. That misses our mark of 10%.", "A harder search from other starts, begun on another potential, was made for 24 random cases of this sort. It changed none of 31 barriers by over 0.03 eV, and 2 more had a value in only one of the searches. Rearranged structures are only met by chance, and it met one over 0.1 eV below the usual search's lowest in 1 of those cases. In one its lowest site was 1.6 eV (20%) higher.", "In 15 random cases on flat metals, two more layers with a finer k-mesh and more vacuum changed barriers by a mean of 0.01 eV (2% of their mean size) and at most 0.03 eV, and adsorption energies by a mean of 0.04 eV (1% or less of their mean size) and at most 0.14 eV. In 1 case the larger cell gave no barrier. In one more the two cells' lowest sites were unlike structures, 2.8 eV apart.", "In 11 random cases on flat metals, a wider cell changed barriers by a mean of 0.01 eV (3% of their mean size) and at most 0.07 eV, and adsorption energies by a mean of 0.04 eV (1% of their mean size) and at most 0.11 eV. In one more the two cells' lowest sites were unlike structures, 1.1 eV apart."], "meanings": "An adsorption energy is from the clean slab and the free atom, and is negative where the atom binds. A barrier for hopping is the highest saddle on the lowest route that was found from the adatom's lowest site to a copy of it, less that site's energy. A structure counts as rearranged, and not as a site, if an atom of the slab has left its place, or if the adatom lies over 2 Å below where it would touch the slab from above (by covalent radii). The capping I isn't counted in that height, so a site may lie between the caps or under them. At a site the I may have moved to the next hollow, but not off the slab.", "doubts": ["Some of these results are doubtful; see the notes after them."], "energies_eV": {"barrier for hopping, in the easiest direction": {"r²SCAN+rVV10": 0.562, "PBEsol": 0.543, "RPBE": 0.518}, "adsorption energy": {"r²SCAN+rVV10": -4.463, "PBEsol": -5.482, "RPBE": -4.181}}, "agreement_between_methods": ["The barrier for hopping spans 0.044 eV among these 3 methods, or 8% of their mean size.", "The adsorption energy spans 1.301 eV among these 3 methods, or 28% of their mean size.", "They agree on the sign of each energy that more than one of them gives."], "rates_per_second": {"about": "At 25, 100, 250 and 400 °C, for crossing one copy of that saddle from the site that its barrier counts from, by transition-state theory with no tunnelling or recrossing. Every method takes r²SCAN+rVV10's prefactors, which treat the adatom alone, on a held slab, as a quantum harmonic oscillator. The prefactors haven't been checked against measurements, and an error of 0.1 eV in a barrier changes a rate 49-fold at 25 °C and 5.6-fold at 400 °C.", "hopping, in the easiest direction": {"prefactor": "3.4e12, 3.3e12, 3.3e12, 3.3e12 (from vibrations of 3.1, 3.8 and 7.5 THz at the site, and 3.7 and 7.1 THz across the saddle)", "r²SCAN+rVV10": "1.1e3, 8.6e4, 1.3e7, 2.1e8", "PBEsol": "2.2e3, 1.6e5, 2.0e7, 2.9e8", "RPBE": "5.9e3, 3.4e5, 3.4e7, 4.4e8", "fastest_over_slowest": "5.5, 3.9, 2.7, 2.1"}}, "routes_in_r²SCAN+rVV10": {"barrier for hopping, in the easiest direction": "Routes of this height span the whole plane. On the corrected potential one of them has 9 moves, of 2.6, 0.2, 0.1, 0.1, 0.2, 2.6, 0.2, 0.1 and 0.1 Å, and advances by (-2.7, 4.7) Å. A move of under 0.3 Å is the surface's own rearrangement, such as a dimer's flip."}, "sites_and_saddles_in_r²SCAN+rVV10": {"lowest site": {"nearest_neighbours_A": "1 Ru at 2.28, 1 Ru at 2.31, 1 Ru at 2.41", "height_over_the_clean_slab's_outermost_atom_A": -0.53, "most_displaced_atom_of_the_slab": "I, by 1.59 Å, with its neighbours 1 Ru at 2.71, 1 Ru at 2.74, 1 Ru at 2.77 Å", "adatom's_Bader_charge_e": 0.55, "adatom's_Hirshfeld_moment_muB": 0.0, "atoms_around_the_adatom_A": "Mo 0.00 0.00 0.00; Ru 0.11 1.59 -1.63; Ru -1.35 -0.91 -1.64; Ru 1.50 -0.89 -1.65; I 2.83 -1.69 0.61; Ru -2.61 1.47 -1.68; Ru 2.80 1.52 -1.71; Ru 0.08 -3.19 -1.73; Ru 0.09 -0.06 -3.77; I -2.58 3.13 0.54"}, "saddle of the hop": {"energy_over_the_lowest_site_eV": 0.562, "nearest_neighbours_A": "1 Ru at 2.26, 1 Ru at 2.27, 1 Ru at 2.66", "height_over_the_clean_slab's_outermost_atom_A": -0.5, "most_displaced_atom_of_the_slab": "I, by 1.69 Å, with its neighbours 1 Ru at 2.76, 1 Ru at 2.84, 1 Ru at 3.00, 1 Mo at 3.10 Å", "adatom's_Bader_charge_e": 0.54, "adatom's_Hirshfeld_moment_muB": 0.0, "adatom's_rough_share_of_the_motion_along_the_path": 0.9, "atoms_around_the_adatom_A": "Mo 0.00 0.00 0.00; Ru -0.94 1.11 -1.73; Ru 0.55 -1.43 -1.67; Ru 1.81 1.01 -1.67; Ru -2.22 -1.29 -1.71; I -0.80 2.92 0.67; Ru 0.46 3.38 -1.74; Ru 3.16 -1.31 -1.73; Ru -0.88 -0.53 -3.79; Ru -3.59 1.03 -1.76; Ru -0.87 -3.64 -1.75"}, "other site 1": {"energy_over_the_lowest_site_eV": 0.153, "nearest_neighbours_A": "1 Ru at 2.25, 1 Ru at 2.30, 1 Ru at 2.50", "height_over_the_clean_slab's_outermost_atom_A": -0.53, "most_displaced_atom_of_the_slab": "I, by 1.57 Å, with its neighbours 1 Ru at 2.73, 2 Ru at 2.75 Å", "adatom's_Bader_charge_e": 0.59, "adatom's_Hirshfeld_moment_muB": 0.0, "atoms_around_the_adatom_A": "Mo 0.00 0.00 0.00; Ru 1.44 -0.56 -1.64; Ru -1.48 -0.59 -1.66; Ru 0.00 1.89 -1.64; I -1.45 2.53 0.67; Ru -0.01 -2.85 -1.69; Ru -2.72 1.80 -1.71; Ru 2.71 1.82 -1.72; Ru 0.00 0.25 -3.78; I 1.34 -3.65 0.54"}, "other site 2": {"energy_over_the_lowest_site_eV": 0.171, "nearest_neighbours_A": "1 Ru at 2.27, 1 Ru at 2.30, 1 Ru at 2.42", "height_over_the_clean_slab's_outermost_atom_A": -0.53, "most_displaced_atom_of_the_slab": "I, by 1.62 Å, with its neighbours 1 Ru at 2.72, 1 Ru at 2.74, 1 Ru at 2.76 Å", "adatom's_Bader_charge_e": 0.55, "adatom's_Hirshfeld_moment_muB": 0.0, "atoms_around_the_adatom_A": "Mo 0.00 0.00 0.00; Ru 1.41 -0.70 -1.63; Ru -1.44 -0.69 -1.66; Ru -0.03 1.76 -1.66; I -0.04 3.22 0.63; Ru -0.02 -3.00 -1.70; Ru 2.71 1.70 -1.73; Ru -2.73 1.66 -1.73; Ru -0.01 0.11 -3.78; I 1.37 -3.83 0.54; I 4.05 0.96 0.53"}, "other site 3": {"energy_over_the_lowest_site_eV": 0.212, "nearest_neighbours_A": "1 Ru at 2.23, 1 Ru at 2.34", "height_over_the_clean_slab's_outermost_atom_A": -0.44, "most_displaced_atom_of_the_slab": "I, by 1.55 Å, with its neighbours 1 Mo at 2.73, 1 Ru at 2.78 Å", "adatom's_Bader_charge_e": 0.76, "adatom's_Hirshfeld_moment_muB": 0.0, "atoms_around_the_adatom_A": "Mo 0.00 0.00 0.00; Ru -0.88 -1.07 -1.76; Ru 0.59 1.44 -1.75; I -2.06 1.45 1.05; Ru 1.96 -1.02 -1.74; I 1.53 -2.33 0.61; Ru -2.15 1.35 -1.73; Ru 0.56 -3.36 -1.80; Ru 0.54 -0.24 -3.88; Ru 3.26 1.33 -1.80; Ru -3.50 -1.04 -1.80; Ru -0.79 3.67 -1.82"}}, "clean_surface": {"work_function_eV": {"r²SCAN+rVV10": 4.19, "PBEsol": 4.03, "RPBE": 4.05}, "largest_Hirshfeld_moment_of_an_atom_muB": {"r²SCAN+rVV10": 0.2, "PBEsol": 0.0, "RPBE": 0.0}}, "free_atom": {"moment_muB": {"r²SCAN+rVV10": 6.0, "PBEsol": 6.0, "RPBE": 6.0}}, "notes_on_the_results": {"doubts": ["The search in r²SCAN+rVV10 stopped at its limit of paths or time, with rival routes untraced, so a barrier may be too high, and the direction that is called the easiest is only the easiest that was found.", "The clean slab is magnetic in r²SCAN+rVV10 (up to 0.20 μB on an atom), but not in PBEsol and RPBE. That magnetism may be an error of the functional, which its values then carry."]}, "run_times": ["r²SCAN+rVV10 relaxation of a bulk metal in the DFT code (2 atoms): 12 s on 8 vCPUs (AMD EPYC).", "r²SCAN+rVV10 relaxation of a clean slab (68 atoms): 891 s on 16 vCPUs (AMD EPYC).", "search for sites and paths on the learned potential PET-MAD-S v1.6.0 (69 atoms): 665 s on 8 vCPUs (AMD EPYC).", "r²SCAN+rVV10 single points that steer the search in the DFT code, 41 runs (69 atoms): 46 to 922 s each on 16 vCPUs (AMD EPYC, AMD EPYC 9755, Intel Xeon, Intel Xeon 6975P-C).", "search for sites and paths on the learned potential PET-MAD-S v1.6.0, corrected to the DFT points so far, 3 runs (69 atoms): 435 to 3,557 s each on 8 vCPUs (AMD EPYC, Intel Xeon).", "r²SCAN+rVV10 points that settle a minimum, and its search for lower states, in the DFT code, 10 runs (69 atoms): 844 to 3,122 s each on 16 vCPUs (AMD EPYC, Intel Xeon, Intel Xeon 6975P-C, Intel Xeon Platinum 8488C).", "r²SCAN+rVV10 points that settle a saddle, and its search for lower states, in the DFT code, 17 runs (69 atoms): 210 to 2,877 s each on 16 vCPUs (AMD EPYC, AMD EPYC 9755, Intel Xeon, Intel Xeon 6975P-C, Intel Xeon Platinum 8488C).", "search for sites and paths on the learned potential PET-MAD-S v1.6.0, corrected to the DFT points so far, 13 runs (69 atoms): 2,610 to 10,566 s each on 16 vCPUs (AMD EPYC, Intel Xeon).", "r²SCAN+rVV10 single points that steer the search in the DFT code (69 atoms): 20 s on one H100.", "r²SCAN+rVV10 single point of a clean slab, with the search for lower states, in the DFT code (68 atoms): 1,241 s on 16 vCPUs (AMD EPYC).", "r²SCAN+rVV10 states of a free atom in the DFT code (1 atoms): 25 s on 8 vCPUs (AMD EPYC).", "r²SCAN+rVV10 single points for the adatom's vibrations in the DFT code, 2 runs (69 atoms): 34 to 41 s each on one H100.", "PBEsol relaxation of a bulk metal in the DFT code (2 atoms): 8 s on 8 vCPUs (AMD EPYC).", "PBEsol relaxation of a clean slab, 2 runs (68 atoms): 42 to 332 s each on 16 vCPUs (AMD EPYC).", "PBEsol single point of a clean slab, with the search for lower states, in the DFT code (68 atoms): 314 s on 16 vCPUs (AMD EPYC).", "PBEsol states of a free atom in the DFT code (1 atoms): 10 s on 8 vCPUs (AMD EPYC).", "PBEsol points that settle a minimum, and its search for lower states, in the DFT code, 3 runs (69 atoms): 33 to 35 s each on one H100.", "PBEsol points that settle a saddle, and its search for lower states, in the DFT code, 3 runs (69 atoms): 31 to 42 s each on one H100.", "RPBE relaxation of a bulk metal in the DFT code (2 atoms): 8 s on 8 vCPUs (AMD EPYC).", "RPBE relaxation of a clean slab, 2 runs (68 atoms): 33 to 477 s each on 16 vCPUs (AMD EPYC).", "RPBE single point of a clean slab, with the search for lower states, in the DFT code (68 atoms): 400 s on 16 vCPUs (AMD EPYC).", "RPBE states of a free atom in the DFT code (1 atoms): 9 s on 8 vCPUs (AMD EPYC).", "RPBE points that settle a minimum, and its search for lower states, in the DFT code, 3 runs (69 atoms): 31 to 38 s each on one H100.", "RPBE points that settle a saddle, and its search for lower states, in the DFT code, 3 runs (69 atoms): 34 to 53 s each on one H100.", "r²SCAN+rVV10 relaxation of a clean slab (68 atoms): 15 s on one H100.", "r²SCAN+rVV10 single point of a clean slab, with the search for lower states, in the DFT code (68 atoms): 47 s on one H100.", "PBEsol relaxation of a clean slab (68 atoms): 11 s on one H100.", "PBEsol single point of a clean slab, with the search for lower states, in the DFT code (68 atoms): 21 s on one H100.", "RPBE relaxation of a clean slab (68 atoms): 12 s on one H100.", "RPBE single point of a clean slab, with the search for lower states, in the DFT code (68 atoms): 20 s on one H100."]}